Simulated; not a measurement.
{"formula": "CaGe2O5", "space_group": "C2/c", "property": "point defect", "of": {"defect": "N on O's site", "site": ["O", "8f", 0.1934, 0.44, 0.9267]}, "method": {"name": "HSE06 supercell at one k-point, with the atoms held where r²SCAN left them after a search in PBEsol, and corrected for its size", "program": "VASP 6.6.1, with our DFT code for the band gap and the permittivities, and pydefect 0.10.1 for the correction"}, "notes": ["Only the nearest neighbours are listed, so longer bonds may be left out.", "The remaining notes are on the crystal's structure and ground state.", "A measured crystal that otherwise matches it is reported with a distortion to a lower symmetry, which the calculated one lacks.", "The gap in r²SCAN is typically 20 to 30% too narrow, by our tests."], "caution": "Some of these results are doubtful; see the notes after them.", "structure": {"cell": {"a": 6.558, "b": 8.786, "c": 6.887, "beta": 113.21}, "sites": [["Ca", "4e", 0, 0.3291, 0.25], ["Ge", "4a", 0, 0, 0], ["Ge", "4e", 0, 0.685, 0.25], ["O", "4e", 0, 0.0689, 0.25], ["O", "8f", 0.1055, 0.202, 0.6017], ["O", "8f", 0.1934, 0.44, 0.9267]], "relaxed_in": "r²SCAN", "starting_structure": "a calculated one from the Materials Project"}, "values": {"host_band_gap_eV": 4.63, "stable_charges": null, "transition_levels": [{"charges": "+3/+2", "above_valence_band_eV": 0.44, "below_conduction_band_eV": 4.19}, {"charges": "+2/+1", "above_valence_band_eV": null, "below_conduction_band_eV": null}, {"charges": "+1/0", "above_valence_band_eV": null, "below_conduction_band_eV": null}, {"charges": "0/-1", "above_valence_band_eV": 2.1, "below_conduction_band_eV": 2.53}]}, "ground_state": {"method": "r²SCAN", "program": "our DFT code", "energy_above_hull_meV_per_atom": 0, "magnetic_order": "none"}, "notes_on_the_results": {"notes": ["Charges from +3 to −1 were calculated, in a supercell of 80 atoms whose images lie 9.8 Å apart. There, at one mean-value k-point, away from Γ, VASP relaxed 19 defect structures with PBEsol, and then, with r²SCAN, the best at each charge that the defect held. A relaxation stops, often at its first step in the second functional, once it is predicted to gain under 4 meV more in the first or 8 meV in the second, and that gain is counted. One that runs out of steps may have up to 50 meV left. The size correction (after Kumagai and Oba) uses a static permittivity of 10.7 to 12.2 by axis. Of three sites it is on the one that is lowest at a charge of −1, by 0.01 and 0.78 eV in PBEsol. Its other charges were started only there, and on another site its levels may differ.", "VASP then ran HSE06 on five of the defect's structures and on the perfect cell, with the atoms held. Those are the states that were stable in r²SCAN or might become so, and the hybrid hasn't tested any other charge. The valence-band top is the perfect cell's highest level, moved by r²SCAN's step from its k-point to the true top, and the gap of 4.6 eV is HSE06's by our DFT code.", "The study in r²SCAN has these doubts. The closed shell at a charge of +1 came out unstable beside a stable open one, from whose structure it wasn't started. So a lower form or spin of it may have been missed, and its energy and levels aren't settled. The hybrid ran only on its structures, so a level beside a charge of +1 isn't settled here either.", "As the Fermi level rises through the gap, the defect's charge seems to go from +3 to +2, then +1, then 0, then −1. (+3/+2) lies 0.44 eV above the valence-band top and 4.19 eV below the conduction-band bottom. (+2/+1) isn't settled, and came out 1.42 eV above the valence-band top and 3.21 eV below the conduction-band bottom. (+1/0) isn't settled, and came out 1.42 eV above the valence-band top and 3.21 eV below the conduction-band bottom. (0/−1) lies 2.10 eV above the valence-band top and 2.53 eV below the conduction-band bottom.", "Counting from the valence-band top, the study from r²SCAN's energies, in the same gap, has (+3/+2) at 0.55 eV; (+2/0) at 1.28 eV; (0/−1) at 2.12 eV. Not all of that study's levels are settled.", "At a charge of −1, it has 2 Ge at 1.77 to 1.87 Å and 1 Ca at 2.49 Å, where O had 2 Ge at 1.75 to 1.94 Å and 1 Ca at 2.45 Å. At a charge of 0, with one unpaired electron and 82% of the atoms' spin on one N, it has 2 Ge at 1.82 to 1.93 Å and 1 Ca at 2.43 Å, where O had 2 Ge at 1.75 to 1.94 Å and 1 Ca at 2.45 Å. At a charge of +1, it has 1 O at 1.52 Å, 2 Ge at 1.88 Å and 1 Ca at 2.47 Å, where O had 2 Ge at 1.75 to 1.94 Å and 1 Ca at 2.45 Å, and lies 1.0 Å off the site. At a charge of +2, with one unpaired electron and 91% of the atoms' spin on one O and one N, it has 1 O at 1.33 Å, 2 Ge at 1.92 to 1.95 Å and 1 Ca at 2.62 Å, where O had 2 Ge at 1.75 to 1.94 Å and 1 Ca at 2.45 Å, and lies 0.3 Å off the site, and one O atom has moved 2.0 Å towards the defect's site. At a charge of +3, it has 1 O at 1.25 Å and 1 Ge at 2.06 Å, where O had 2 Ge at 1.75 to 1.94 Å and 1 Ca at 2.45 Å (of which 1 Ca is now 2.75 Å away and 1 Ge is now 2.00 Å away), and lies 0.3 Å off the site, and one O atom has moved 2.1 Å towards the defect's site.", "At a charge of +3, HSE06 leaves a force of 2.7 eV/Å, net of any in the perfect cell, on an atom, so that state might gain up to some tenths of an eV by relaxing.", "In the study in r²SCAN, the last hole at a charge of +3 is bound hardly more deeply, if at all, than one that traps itself in the perfect crystal, which gains 0.87 eV with its self-interaction avoided. So it may belong or pass to the host, and that charge may not be stable. HSE06 often makes so wide a gap too narrow, by a few tenths of an eV or, in the widest, by over 2 eV, so levels may lie further from one edge or both than is given, and one just inside the true gap may be missed.", "Another form of this crystal is 2 meV per atom lower, so this one may be unstable to a distortion that this supercell can't hold."], "on_the_method": {"known_error": "Only two deep acceptors' levels were checked, which were 0.06 and 0.13 eV deeper than measured."}}, "run_times": {"this_property": ["Our DFT code, r²SCAN single point (16 atoms, 48 k-points): 11 s on 4 vCPUs (Intel Xeon).", "Our DFT code, HSE06 single point with band energies (16 atoms, 30 k-points, bands at 1 k-point): 35 s on 16 vCPUs (Intel Xeon).", "Our DFT code, r²SCAN single point with band energies (16 atoms, 135 k-points, bands at 4 k-points): 22 s on 4 vCPUs (Intel Xeon).", "Our DFT code, r²SCAN DFPT Γ-point phonons, permittivity and Born charges with their ground state (16 atoms, 48 k-points, further k-points of its own for the field's response): 35 s on 16 vCPUs (AMD EPYC).", "pydefect, finite-size charge corrections, 24 runs: 2 to 3 s each on 4 vCPUs, summing to 55 s.", "Its runs, timed or not, include those on the perfect crystal, and the semilocal search for the defect's structures."]}}